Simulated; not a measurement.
{"formula": "Y8GaSe4S3", "space_group": "R-3m", "property": "relaxed structure and formation energy", "method": {"name": "r²SCAN", "program": "dft", "known_error": "On compounds other than oxides and halides in our tests, it missed measured formation enthalpies by 0.06 eV per atom and volumes by 1.6% on average. Its competing phases and elements may have used any of our builds. Put on one zero, their energies agreed within 0.13 meV per atom in nine of ten, but about one magnetic run in fifty ended in another state."}, "notes": ["A learned potential took the relaxation's first steps, and DFT finished it. No distortion of lower symmetry was looked for, except any that an order of spins or orbitals brings, so the crystal may be unstable against one.", "The hull is built from a list of measured and predicted phases of these elements, in the same method. Most of those were relaxed by a learned potential and then loosely by DFT, which in a few left the potential's cell as it was.", "In our tests the cohesive energies of 22 transition metals missed by 0.4 eV per atom on average, and a compound carries its elements' errors in proportion.", "The states at the Fermi level are averaged over about 0.1 eV.", "A label such as Y1 counts that element's sites, in the structure's order.", "Our list of phases has no other structure of this formula, so none was compared."], "values": {"formation_energy_eV_per_atom": -1.987, "energy_above_hull_meV_per_atom": 7, "cohesive_energy_eV_per_atom": 5.41, "band_gap_eV": 0.0, "states_at_fermi_level_per_eV_per_atom": 0.26, "unenhanced_sommerfeld_coefficient_mJ_per_K2_per_mol_of_atoms": 0.6, "density_g_per_cm3": 5.33, "volume_Å3_per_atom": 23.22, "magnetic_order": "none", "dimensions_of_bonding": 3, "is_polar": false, "nearest_neighbours_Å": {"Y–S": 2.76, "Y–Ga": 2.78, "Y–Se": 2.92}, "neighbours": {"Y1": "3 S at 2.76 Å and 3 Se at 2.95 Å [YS₃Se₃ octahedron, angles 86 to 93°]", "Y2": "1 Ga at 2.78 Å, 2 S at 2.79 Å and 3 Se (2 at 2.92 and 1 at 2.93 Å)", "Ga": "6 Y at 2.78 Å [octahedron]", "Se1": "6 Y at 2.93 Å", "Se2": "6 Y (4 at 2.92 and 2 at 2.95 Å)", "S": "6 Y (2 at 2.76 and 4 at 2.79 Å)"}, "shortest_distances_of_other_pairs_Å": {"Y–Y": 3.84}, "lowest_mixture_of_other_formulas": [{"formula": "Y5GaSe4", "space_group": "I4/m", "share_of_atoms": 0.625, "formation_energy_eV_per_atom": -1.832, "structure_is_from": "Alexandria"}, {"formula": "YS", "space_group": "Fm-3m", "share_of_atoms": 0.375, "formation_energy_eV_per_atom": -2.264, "structure_is_from": "the Materials Project"}], "energy_above_that_mixture_meV_per_atom": 7}, "structure": {"cell": {"a": 8.021, "c": 19.998}, "sites": [["Y", "6c", 0, 0, 0.2578], ["Y", "18h", 0.1661, 0.8339, 0.0774], ["Ga", "3a", 0, 0, 0], ["Se", "3b", 0, 0, 0.5], ["Se", "9d", 0.5, 0, 0.5], ["S", "9e", 0.5, 0, 0]], "relaxed_in": "r²SCAN", "before_relaxation": {"source": "a calculated one from the Alexandria database", "space_group": "R-3m", "cell": {"a": 8.04, "c": 20.049}, "sites": [["Y", "6c", 0, 0, 0.2577], ["Y", "18h", 0.1667, 0.8333, 0.0776], ["Ga", "3a", 0, 0, 0], ["Se", "3b", 0, 0, 0.5], ["Se", "9d", 0.5, 0, 0.5], ["S", "9e", 0.5, 0, 0]]}}, "notes_on_the_results": {"notes": ["Through its 3 Se and 3 S, Y1 shares edges with 12 Y, and corners with 6 Y (Y–S/Se–Y 180°). Through its 3 Se and 2 S, Y2 shares edges with 8 Y, and corners with 9 Y (Y–S/Se–Y 86 to 180°). That count leaves out Ga.", "The formation energy is relative to hcp Y (ferromagnetic in r²SCAN, unlike the real metal; the moments lower that metal by about 40 meV per Y atom), α-Ga, trigonal Se and orthorhombic S₈.", "No lower state came from starting with parallel spins."]}, "run_times": {"relaxation_and_ground_state": ["The learned potential PET-MAD, first guess at the structure, which DFT may not use (16 atoms): 13 s on 4 vCPUs (AMD EPYC).", "r²SCAN single point, 2 runs (16 atoms): 14 s (108 k-points, light settings) and 15 s (3×3×3 k-mesh, spin-polarised) on 4 vCPUs (AMD EPYC).", "r²SCAN single point, 3 runs (16 atoms): from 10 s (108 k-points, spin-polarised, light settings) to 20 s (700 k-points) on 16 vCPUs (AMD EPYC), summing to 41 s.", "r²SCAN relaxation (16 atoms, 5×5×5 k-mesh, 4 steps): 12 s on 16 vCPUs (AMD EPYC).", "r²SCAN single point with band energies (16 atoms, 5×5×5 k-mesh, bands at 65 k-points): 14 s on 16 vCPUs (AMD EPYC).", "Together these used 21 vCPU-minutes."]}}